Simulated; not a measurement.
{"formula": "Sc2Ni9Sn", "space_group": "P4/mmm", "property": "Mössbauer parameters", "of": {"nucleus": "119Sn"}, "method": {"name": "r²SCAN", "program": "dft", "known_error": "In our tests its isomer shifts missed 27 measured ones by 0.12 mm/s on average, and its splittings were typically a quarter off, and too large for tin(II)."}, "notes": ["The parameters are for atoms at rest. Velocities are for the γ ray of 23.87 keV. The splitting has the sign of eQVzz, for the excited level's tabulated quadrupole moment Q of −132 mb (Stone, IAEA, INDC(NDS)-0833, 2021).", "The hyperfine field rests on the calculated magnetic order, leaves out its orbital and dipolar parts, and isn't given as a value. At Sb in Pd₂MnSb it was 15% too large (Phys. Rev. C 13, OSTI 7362589).", "The isomer shift is against CaSnO₃ or SnO₂, from the density at the nucleus by a straight line that is fitted to the measured shifts of 27 sites. How well it ranks similar crystals hasn't been tested.", "Spin–orbit coupling is left out, which can move the gradients at and beside Sn. In our tests it moved some heavy elements' by next to nothing, and Bi's in Bi₂Se₃ by over half.", "The gradients are those of the magnetic state, whose order, uneven filling of the orbitals or slight distortion can give a site a gradient or an asymmetry that the structure's symmetry forbids."], "caution": "The crystal's structure or ground state is in some doubt; see the notes after the results.", "structure": {"cell": {"a": 3.688, "c": 10.982}, "sites": [["Sc", "2g", 0, 0, 0.3341], ["Ni", "1c", 0.5, 0.5, 0], ["Ni", "2e", 0, 0.5, 0.5], ["Ni", "2h", 0.5, 0.5, 0.3314], ["Ni", "4i", 0, 0.5, 0.1667], ["Sn", "1a", 0, 0, 0]], "relaxed_in": "r²SCAN", "starting_structure": "a calculated one from the Alexandria database"}, "values": {"sites": {"Sn": {"isomer_shift_mm_per_s": 1.41, "quadrupole_splitting_mm_per_s": -0.04, "Vzz_1e21_V_per_m2": 0.45, "asymmetry": 0, "Vzz_axis": "along c", "contact_hyperfine_field_T": null}}}, "ground_state": {"method": "r²SCAN", "program": "dft", "energy_above_hull_meV_per_atom": 41, "magnetic_order": "ferromagnetic", "kind_of_order_is_decided_in_this_method": false}, "notes_on_the_results": {"notes": ["At Sn, a coarser mesh of k-points changes the quadrupole splitting by 0.01 mm/s.", "At Sn the calculation gives a contact hyperfine field of −1.0 T, counted as positive along the crystal's net spin moment.", "By Löwdin's projections, Sn's valence shell holds 1.48 s and 3.09 p electrons, of which the p orbital along the axis of Vzz holds 1.04 electrons, and the two across it 1.02 each on average. These counts move charge from anions to cations, so they compare only between sites with like neighbours, and to about 0.03 electron. In our tests an imbalance of under 0.2 electron followed the gradient poorly. In a few test crystals an s electron was worth about +3.6 mm/s of shift, and a p electron −0.4.", "The remaining notes are on the crystal's structure and ground state.", "The magnetic order is undecided, since the lowest states are too close to rank with confidence. DFT often gives a metal weak moments that the real one lacks, so this one's may not be real."]}, "run_times": {"this_property": ["r²SCAN single point with electric field gradients, 2 runs (12 atoms, spin-polarised): 60 s (588 k-points) and 2.1 min (1,152 k-points) on 16 vCPUs (Intel Xeon).", "r²SCAN single point (12 atoms, 784 k-points, spin-polarised): 94 s on 16 vCPUs (Intel Xeon).", "Together these used 74 vCPU-minutes."]}}